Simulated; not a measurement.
{"formula": "KTl3Cr2O8", "space_group": "P-3m1", "property": "refractive index and optical absorption", "method": {"name": "r²SCAN by independent particles, moved to HSE06's gap, without excitons, local fields, phonons or spin–orbit coupling", "program": "dft", "known_error": "In our tests on 54 crystals with direct gaps over 1.2 eV, it missed the refractive index measured below the gap by 3% on average, while Abbe numbers were about a quarter too high, and absorption near the edge was often only half the measured."}, "notes": ["If p, d or f levels of Tl form a band edge, spin–orbit coupling mixes them, which can shrink the spread between polarisations.", "The chromate ion also absorbs light below this gap, by an excitation within the ion, so the gap is no edge of absorption. The onsets and the Abbe number are then too high, and the index too low.", "The onsets share the error of HSE06's gap. We have no test on chromates, and in our tests on 35 oxides of other early transition metals with wide gaps, HSE06 lay 1.0 eV above the measured edge of absorption on average.", "The remaining notes are on the crystal's structure and ground state.", "In a chromate or an alkali metal's vanadate, the gap in r²SCAN can be too wide, as four were by 15 to 23% in our tests.", "With spin–orbit coupling a gap in r²SCAN is usually too narrow, so it needn't be nearer the real one than the gap without."], "caution": "Some of these results are doubtful; see the notes after them.", "structure": {"cell": {"a": 5.956, "c": 8.094}, "sites": [["K", "1a", 0, 0, 0], ["Tl", "1b", 0, 0, 0.5], ["Tl", "2d", "1/3", "2/3", 0.1909], ["Cr", "2d", "1/3", "2/3", 0.695], ["O", "2d", "1/3", "2/3", 0.4926], ["O", "6i", 0.1832, 0.8168, 0.7639]], "relaxed_in": "r²SCAN", "starting_structure": "a calculated one from the Alexandria database"}, "values": {"refractive_index_at_long_wavelengths": 2.14, "electronic_permittivity": 4.6, "refractive_index_at_589_nm": 2.25, "refractive_index_at_589_nm_by_polarisation": {"across c": 2.26, "along c": 2.23}, "birefringence_at_long_wavelengths": 0.012, "birefringence_at_589_nm": 0.036, "abbe_number": 14, "onset_of_direct_absorption_at_1_per_μm_eV": 3.48, "onset_above_band_gap_eV": 0.15, "onset_of_direct_absorption_at_10_per_μm_eV": 3.67, "direct_absorption_at_589_nm_per_μm": 0, "efficiency_of_an_ideal_solar_cell_0.5_μm_thick_by_direct_absorption_percent": 1.3}, "ground_state": {"method": "r²SCAN", "program": "dft", "energy_above_hull_meV_per_atom": 3, "magnetic_order": "none"}, "notes_on_the_results": {"notes": ["Every transition is moved up by 0.78 eV, which makes the least direct gap 3.48 eV, as in HSE06. The band gap in HSE06 is 3.32 eV, and without phonons nothing is absorbed between the two.", "The transition across r²SCAN's least direct gap, at Γ, is allowed: its Kane energy 2|p|²/m is 1.52 eV, as a mean over polarisations (2.3 across c and 0.00 along c). That is summed over the 2 transitions within about 0.03 eV of the lowest.", "Some polarisation reaches 1 per μm at 3.48 eV, and at 3.80 eV all of them do, a spread of 0.33 eV. By axis, it is first reached at 3.48 eV across c and 3.80 eV along c.", "Up to 10 eV, the mean ε₂, smoothed by 0.1 eV, has peaks of 6.4 at 4.5 eV, 6.6 at 6.4 eV and 7.4 at 7.7 eV.", "Spin–orbit coupling, which is left out, narrows the least direct gap by 0.12 eV, and may move the onsets by as much."]}, "run_times": {"this_property": ["HSE06 single point with band energies (14 atoms, 36 k-points, bands at 3 k-points): 24 s on 16 vCPUs (Intel Xeon).", "r²SCAN single point with independent-particle optics (14 atoms, 100 k-points, 122 bands, k·p interpolation between the k-points): 33 s on 4 vCPUs (AMD EPYC).", "r²SCAN single point with independent-particle optics (14 atoms, 100 k-points, 1 k-point for the optics, 35 empty bands): 11 s on 4 vCPUs (AMD EPYC).", "Together these used 9.3 vCPU-minutes."]}}